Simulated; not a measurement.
{"formula": "RhPt5Zn4", "space_group": "P4/mmm", "property": "optical response and colour of a metal", "method": {"name": "r²SCAN", "program": "dft", "known_error": "In our tests on 21 metals, its reflectance near 633 nm missed the measured one by 4 percentage points in the median, but by 19 to 28 in copper, TiN and AuAl₂, and in an earlier test by 38 in VN."}, "notes": ["The spectrum is that of independent particles, without local fields or spin–orbit coupling. The free electrons' damping isn't calculated, but taken as 0.1 eV. The transitions between bands are smeared by 0.1 eV, and their lifetimes, which would smooth peaks and dips, are left out.", "A reflectance is a flat surface's at normal incidence, and the colour is that of its mirror reflection in daylight. They and ε are means over polarisations. The film is free-standing and has that mean ε, and the sunlight is AM1.5G. The sphere is far smaller than the wavelength, and a value for a range is a mean over photon energy.", "These are the figures of the magnetic order that is given, and can change much with that order. The plasma energy and colour can be far off if the moments are false.", "The lowest plasmon is taken as the first energy at which ε₁ rises through zero with an ε₂ under 2, or under 5 if that zero is sharp.", "The remaining notes are on the crystal's structure and ground state.", "The magnetic orders were compared without spin–orbit coupling, which is strong on Rh, and can change which is lowest.", "r²SCAN can give a metal moments that are too large, or that the real one lacks, and can choose the wrong order."], "values": {"unscreened_plasma_energy_of_free_electrons_eV": 6.14, "least_unscreened_plasma_energy_over_polarisations_eV": 5.3, "polarisation_of_plasmon_and_onset": "across c", "lowest_plasmon_eV": null, "interband_onset_eV": null, "reflectance_percent": {"450 nm": 57, "550 nm": 61, "633 nm": 61, "650 nm": 61}, "permittivity_at_633_nm": {"ε1": -6.1, "ε2": 19}, "interband_ε2": {"0.5 eV": 84, "0.75 eV": 76, "1 eV": 34, "1.25 eV": 23, "1.5 eV": 19, "2 eV": 19, "3 eV": 12, "5 eV": 6.1}, "plasmonic_quality_−ε1/ε2_at_633_nm": 0.31, "colour_CIELAB": {"L*": 82, "a*": 0, "b*": 3, "C*": 3}, "sunlight_absorbed_by_an_opaque_piece_percent": 32, "daylight_through_a_10_nm_film_percent": 24, "width_of_hyperbolic_range_eV": 0.0, "absorption_of_a_small_sphere_in_water_um2_per_um3": {"400 to 700 nm": 17, "700 to 1350 nm": 4.5}, "mean_interband_ε2_from_800_to_2500_nm": 44}, "structure": {"cell": {"a": 2.814, "c": 18.026}, "sites": [["Rh", "1a", 0, 0, 0], ["Pt", "1d", 0.5, 0.5, 0.5], ["Pt", "2h", 0.5, 0.5, 0.1062], ["Pt", "2h", 0.5, 0.5, 0.3035], ["Zn", "2g", 0, 0, 0.2044], ["Zn", "2g", 0, 0, 0.4016]], "relaxed_in": "r²SCAN", "starting_structure": "a calculated one from the Alexandria database"}, "ground_state": {"method": "r²SCAN", "program": "dft", "energy_above_hull_meV_per_atom": 20, "magnetic_order": "ferromagnetic"}, "notes_on_the_results": {"notes": ["The free electrons' plasma energy is 6.14 eV (6.5 across c and 5.3 along c). The plasmon is given for light polarised across c, where the crystal conducts best. That polarisation's ε₁ first rises through zero at 5.15 eV, but with an ε₂ of 6.1 that is too damped to count as a plasmon. That polarisation has no plasmon up to 24 eV.", "For light polarised across c, the ε₂ of the transitions between bands is already over 1 at 0.3 eV, the lowest energy that is looked at, so no onset is given.", "At 633 nm, by axis, ε is −3.0 + 21i across c and −12 + 16i along c. Depending on the polarisation, it reflects 57% across c and 68% along c, a contrast of 11 points.", "The absorption of a small sphere of it in water has no strong, clear peak between 0.5 and 5 eV, but rises to 72 μm² per μm³ by 5 eV. The sphere's plasmon needs ε₁ near −3.5 and a small ε₂.", "From 5.15 eV to 5.66 eV, ε₁ is negative for one polarisation and positive for another, and that is the widest of several such stretches. But to count as hyperbolic it has to be larger in size than ε₂ in both, and no such range is 0.05 eV wide. Within that stretch it comes nearest at 5.36 eV, where ε is 0.76 + 6.3i across c and −0.61 + 4.9i along c."]}, "run_times": {"this_property": ["r²SCAN single point with independent-particle optics (10 atoms, 676 k-points, 338-point k-mesh for the optics, 157 bands, k·p interpolation between the k-points, spin-polarised): 90 s on 16 vCPUs (AMD EPYC)."]}}